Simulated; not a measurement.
{"formula": "CaAgBi", "space_group": "P6_3mc", "property": "point defect", "of": {"defect": "interstitial Bi"}, "method": {"name": "r²SCAN+rVV10 supercell at one k-point, searched from several starting structures in PBEsol, corrected for its size, and set against HSE06's band edges", "program": "VASP 6.6.1, with our DFT code for the band edges and the permittivity, and pydefect 0.10.1 for the correction", "known_error": "This sort of defect wasn't checked systematically, but donors' levels deeper than 0.1 eV were 0.4 eV from measured ones on average, and anion vacancies' 0.6 eV; formation energies were 0.5 eV off for Schottky and Frenkel pairs, nearly all in halides, and a like calculation of neutral oxygen vacancies was 0.8 eV off; those tests had no host whose gap r²SCAN closes."}, "caution": "Some of these results are doubtful; see the notes after them.", "values": {"stable_charges": null, "transition_levels": null, "formation_energy_with_fermi_level_at_valence_band_top_eV": null, "formation_energy_with_fermi_level_in_mid_gap_eV": null}, "structure": {"cell": {"a": 4.826, "c": 7.761}, "sites": [["Ca", "2a", 0, 0, 0], ["Ag", "2b", "1/3", "2/3", 0.1828], ["Bi", "2b", "1/3", "2/3", 0.7842]], "relaxed_in": "r²SCAN+rVV10", "starting_structure": "a calculated one from the Materials Project"}, "ground_state": {"method": "r²SCAN+rVV10", "program": "our DFT code", "energy_above_hull_meV_per_atom": 0, "magnetic_order": "none"}, "notes_on_the_results": {"notes": ["Charges from +1 to −3 were calculated, in a supercell of 48 atoms whose images lie 9.7 Å apart. There, at one mean-value k-point, away from Γ, VASP relaxed 17 defect structures with PBEsol, and then, with r²SCAN+rVV10, the best at each charge that the defect held. A relaxation stops, often at its first step in the second functional, once it is predicted to gain under 4 meV more in the first or 8 meV in the second, and that gain is counted. One that runs out of steps may have up to 50 meV left. The size correction (after Kumagai and Oba) uses a static permittivity of 27 to 34 by axis, from our DFT code's perturbation theory with r²SCAN. That functional gives this crystal a direct gap of only 0.12 eV, so the permittivity is a rough one, from a coarse k-mesh that avoids the points of high symmetry.", "The band edges are HSE06's, by our DFT code, 0.1 eV apart. Aligned by the mean electrostatic potential, HSE06's valence-band top lies 0.10 eV below r²SCAN+rVV10's, and its conduction-band bottom 0.06 eV below r²SCAN+rVV10's, whose gap is 0.09 eV with the supercell's settings. Spin–orbit coupling is left out, and may narrow that gap by up to about 1 eV. Unless it is said below, a deep level stays put while those edges move, so its depth changes by that edge's shift.", "The defect's levels aren't settled, since at a charge of −2 and −3 the whole cell rearranged. Started from the same rearrangement, the perfect supercell gains nothing that matters in PBEsol, so the rearrangement is the defect's own, and reaches too far for this cell.", "The study goes on without counting those runs of the defect, so none of the numbers below is settled. That leaves no calculated state at a charge of −2 and −3, though one there may be stable. It may lie far lower, so any formation energy below may be far too high, and any charge beyond those that were calculated is a guess. As the Fermi level rises through the gap, the defect's charge goes from 0 to −1. (0/−1) is shallow: no deeper state of its hole was found, and a hydrogen-like model with a calculated band mass of 0.26 free-electron masses binds it by under 0.01 eV.", "At a charge of −1, it has 2 Ag at 2.78 to 2.88 Å, 2 Bi at 2.93 to 3.23 Å and 3 Ca at 2.98 to 3.69 Å, and one Bi atom has moved 1.2 Å away from it.", "Formation energy, not settled: 2.66 eV with the Fermi level in mid-gap (2.72 eV at the valence-band top and 2.60 eV at the conduction-band bottom), under the conditions of growth that favour the defect most, with a chemical potential, counted from the element at 0 K, of 0.00 eV for Bi, in equilibrium with elemental Bi. Under the conditions that favour it least, it costs 0.55 eV more.", "At a charge of −2 and −3 at least one starting structure didn't settle, or rearranged the whole cell, and is left out.", "Only its likeliest places were calculated, so a lower one may have been missed. With so narrow a gap in r²SCAN the bands are far from parabolic, so the band mass is rough, and so is a shallow level's depth. Only the nearest neighbours are listed, so longer bonds may be left out.", "The remaining notes are on the crystal's structure and ground state.", "In r²SCAN+rVV10, a gap as narrow as this crystal's is often half the real one, or less.", "Spin–orbit coupling takes the ground state's density of states at the Fermi level from 0.00 to 0.04 per eV per atom."]}, "run_times": {"this_property": ["Our DFT code, r²SCAN single point, 2 runs (6 atoms): 6 s (75 k-points) and 9 s (320 k-points) on 4 vCPUs (AMD EPYC).", "Our DFT code, r²SCAN single point with band energies, 6 runs (6 atoms): from 9 s (196 k-points, bands at 3 k-points) to 20 s (196 k-points, bands at 88 k-points) on 4 vCPUs (AMD EPYC), summing to 73 s.", "Our DFT code, HSE06 single point with band energies, 4 runs (6 atoms, 144 k-points): from 43 s (bands at 2 k-points) to 2.6 min (bands at 13 k-points) on 16 vCPUs (AMD EPYC), summing to 8.4 min.", "Our DFT code, r²SCAN DFPT permittivity and Born charges with their ground state (6 atoms, 75 k-points): 3.6 min on 4 vCPUs (AMD EPYC).", "Our DFT code, r²SCAN DFPT Γ-point phonons with their ground state (6 atoms, 75 k-points): 12 min on 4 vCPUs (AMD EPYC).", "pydefect, finite-size charge corrections, 17 runs: 2 to 4 s each on 4 vCPUs, summing to 45 s.", "Its runs, timed or not, include those on the perfect crystal, and any on an element, but not those behind its hull of competing phases."]}}